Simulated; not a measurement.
{"formula": "GaAl3N4", "space_group": "P-43m", "property": "band gap under pressure", "method": {"name": "r²SCAN, from cells of slightly less and more volume with the shape and atoms relaxed, at 0 K", "program": "dft", "known_error": "In our tests of r²SCAN on nine mostly stiff crystals without moments, the gap's dE/d ln V was on average 1.0 eV from the measured one and its dE/dP 7 meV per GPa, though a soft crystal's error per GPa can be many times that."}, "notes": ["The remaining notes are on the crystal's structure and ground state.", "The gap in r²SCAN is typically 20 to 30% too narrow, by our tests."], "caution": "Some of these results are doubtful; see the notes after them.", "values": {"gap_slope_with_pressure_meV_per_GPa": null, "gap_slope_with_log_volume_eV": null, "least_direct_gap_slope_with_log_volume_eV": null, "hydrostatic_bulk_modulus_GPa": 207}, "structure": {"cell": {"a": 4.401}, "sites": [["Ga", "1a", 0, 0, 0], ["Al", "3c", 0, 0.5, 0.5], ["N", "4e", 0.2555, 0.2555, 0.2555]], "relaxed_in": "r²SCAN", "starting_structure": "a calculated one from the Open Quantum Materials Database"}, "ground_state": {"method": "r²SCAN", "program": "dft", "energy_above_hull_meV_per_atom": 20, "band_gap_eV": 4.0, "magnetic_order": "none"}, "notes_on_the_results": {"notes": ["With 2% less and more volume (steps of 0.02 in ln V), and the shape and atoms relaxed, the pressure changes by +4.31 and −3.98 GPa, which is a bulk modulus of 207 GPa.", "The r²SCAN gap changes by +19 meV when squeezed and by −91 meV when stretched. Those make no single slope. The squeezed side alone gives a dE/d ln V of −0.95 eV and the stretched side −4.57, and neither counts as a result.", "The least direct gap changes by +20 meV when squeezed and by −92 meV when stretched. Those make no single slope. The squeezed side alone gives a dE/d ln V of −1.00 eV and the stretched side −4.61, and neither counts as a result.", "The remaining notes are on the crystal's structure and ground state.", "Another structure of this formula, one from Alexandria in space group Pmn2_1, lies 18 meV per atom below the crystal."]}, "run_times": {"this_property": ["r²SCAN relaxation in a fixed cell, 3 runs (8 atoms, 500 k-points): from 5 s (1 step) to 9 s (2 steps) on 4 vCPUs, summing to 21 s.", "r²SCAN single point with band energies, 3 runs (8 atoms, bands at 21 k-points): from 5 s (108 k-points) to 5 s (5×5×5 k-mesh) on 4 vCPUs (AMD EPYC), summing to 15 s.", "Together these used 2.4 vCPU-minutes."]}}